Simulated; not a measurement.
{"formula": "Zr2Co4P3", "space_group": "P-62m", "property": "vacancy", "of": {"defect": "P vacancy", "charge": 0}, "method": {"name": "r²SCAN supercell, relaxed in a fixed cell", "program": "dft", "known_error": "In 25 pure metals the vacancy's energy was 0.3 eV from the measured one on average and up to 1.1 eV off; no alloy or metallic compound was checked, and of magnetic compounds only two oxides, whose O vacancies were 0.3 and 0.9 eV too high."}, "notes": ["An element's sites are numbered in the order in which the structure lists them.", "The remaining notes are on the crystal's structure and ground state.", "r²SCAN can give a metal moments that are too large, or that the real one lacks, and can choose the wrong order."], "caution": "The crystal's structure or ground state is in some doubt; see the notes after the results.", "values": {"formation_energy_with_its_atom_put_in_its_element_eV": null, "element_as": null, "change_of_net_moment_muB": null}, "structure": {"cell": {"a": 12.015, "c": 3.653}, "sites": [["Zr", "2c", "1/3", "2/3", 0], ["Zr", "3f", 0.4423, 0, 0], ["Zr", "3g", 0.8242, 0, 0.5], ["Co", "1a", 0, 0, 0], ["Co", "3g", 0.2772, 0, 0.5], ["Co", "6j", 0.1805, 0.373, 0], ["Co", "6k", 0.1261, 0.6439, 0.5], ["P", "3f", 0.1759, 0, 0], ["P", "3f", 0.6541, 0, 0], ["P", "6k", 0.1743, 0.4807, 0.5]], "relaxed_in": "r²SCAN", "starting_structure": "a calculated one from the Materials Project"}, "ground_state": {"method": "r²SCAN", "program": "dft", "energy_above_hull_meV_per_atom": 0, "magnetic_order": "ferromagnetic", "kind_of_order_is_decided_in_this_method": false}, "notes_on_the_results": {"notes": ["Its energy isn't settled. It changes the moments of atoms over 5.1 Å away by up to 0.5 μB, so the supercell has left the crystal's magnetic state. In a supercell of 108 atoms that repeats every 11.0 Å, the calculation gave 3.61 eV for the vacancy on P2, against black P (space group Cmce; measured enthalpies usually start from red P or else from white P, which lies higher). The vacancy is set against the supercell relaxed without it, which lies 0.07 eV under the undistorted crystal. The cell's net moment changed by −5.30 μB. A lone vacancy's energy in this crystal may be very different, so nothing here counts as a value. A learned potential (PET-OMat) gave DFT its first guess.", "The remaining notes are on the crystal's structure and ground state.", "The magnetic order is undecided, since the lowest states are too close to rank with confidence."]}, "run_times": {"this_property": ["The learned potential PET-OMat, relaxations of a supercell with a vacancy (107 atoms, 3 defect positions): 77 s on 16 vCPUs (AMD EPYC).", "r²SCAN relaxation in a fixed cell, 6 runs (3×3×3 k-mesh, spin-polarised): from 5.5 min (108 atoms, 6 steps) to 19 min (107 atoms, 12 steps) on 16 vCPUs (AMD EPYC), summing to 67 min.", "r²SCAN single point, 7 runs (spin-polarised): from 43 s (36 atoms, 81 k-points) to 29 min (107 atoms, 150 k-points) on 16 vCPUs (AMD EPYC), summing to 55 min.", "Together these used 33 vCPU-hours.", "Its runs, timed or not, include those on the perfect crystal, but not any shared ones behind its element's energy."]}}